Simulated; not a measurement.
{"formula": "UIrGe2", "space_group": "Immm", "property": "orbital make-up of the electronic states", "method": {"name": "r²SCAN, with Löwdin's projections of the states", "program": "our DFT code", "known_error": "In our tests on 61 crystals, our DFT code and VASP agreed within 0.05 eV on a centre and 1 point on a share nine times in ten, but another choice of orbitals often changes a share by 10 to 60% of itself, and typically moves a centre by 0.1 eV, or by 0.3 for an early metal's d and 0.7 for a metal's p."}, "notes": ["Our DFT code projects the states on free atoms' orbitals, made orthogonal by Löwdin's method, and our own script averages over energy, so counts and shares are approximate.", "A shell's centre is the mean energy of the middle 80% of its filled states, over all its element's atoms, and its marks are the means around their 10% and 90% points. Its count includes its share of the bonds, so a formally empty shell has one too.", "Energies are from the Fermi level, and states are counted down to −12 eV, or −17 for U 6d, Ge 4s and Ge 4p. A shell may have gaps between its marks, so its centre is a mean and needn't be a level. Weight in a distant band can pull a mark far out, and the centre too.", "In reality the 5f states of U are much changed by spin–orbit coupling and by correlation, which are left out, so their figures are only a rough guide.", "Densities of states are of both spins, and are converged to about 5%, except beside narrow peaks and in dips. Those at the Fermi level are averaged over about 0.1 eV, so beside a steep edge they take in its tail.", "The rest of the states lies in shells that aren't named, such as most elements' outer s, or in no orbital, as between the atoms. Most metals' empty p shells aren't projected on, so their neighbours' counts and shares take in part of that weight.", "The d shell of U is wide enough to take in part of the neighbours' states, so its weight in the filled states and at the Fermi level can be too high.", "These states are calculated without spin–orbit coupling, which would split Ir 5d.", "The remaining notes are on the crystal's structure and ground state.", "A partly filled 5f shell has several states in r²SCAN, and a calculation can end in one that is up to 0.1 eV per atom above the lowest, with another gap and another ranking of the magnetic orders. In our tests, r²SCAN's volumes for metals with moments on uranium ran from 4% too small to 7% too large.", "DFT can miss strong correlation in the 5f bands of uranium, so the real states at the Fermi level may be quite different.", "r²SCAN can give a metal moments that are too large, or that the real one lacks, and can choose the wrong order."], "caution": "The crystal's structure or ground state is in some doubt; see the notes after the results.", "values": {"filled_shells": {"U 6d": {"electrons_per_atom": 2.7, "centre_eV": -3.4, "lower_mark_eV": -9.3, "upper_mark_eV": -0.7}, "U 5f": {"electrons_per_atom": 3.0, "centre_eV": -0.74, "lower_mark_eV": -2.5, "upper_mark_eV": -0.2}, "Ir 5d": {"electrons_per_atom": 7.9, "centre_eV": -3.34, "lower_mark_eV": -5.5, "upper_mark_eV": -1.5}, "Ge 4s": {"electrons_per_atom": 1.3, "centre_eV": -9.07, "lower_mark_eV": -10.9, "upper_mark_eV": -3.9}, "Ge 4p": {"electrons_per_atom": 2.6, "centre_eV": -3.5, "lower_mark_eV": -6.9, "upper_mark_eV": -1.0}}, "states_at_the_fermi_level_per_eV_per_atom": 0.6, "mean_states_per_eV_per_atom_in_ranges_from_the_fermi_level": {"−1.5 to 0 eV": 0.87, "−0.3 to 0 eV": 0.74, "0 to 0.3 eV": 0.49, "0 to 1.5 eV": 0.95}, "shares_at_the_fermi_level_percent": {"U 5f": 54, "Ge 4p": 14, "U 6d": 14, "Ir 5d": 13, "Ge 4s": 2, "the rest": 3}, "states_at_the_fermi_level_per_eV_per_atom_of_its_element": {"U 6d": 0.33, "U 5f": 1.3, "Ir 5d": 0.32, "Ge 4s": 0.02, "Ge 4p": 0.17}}, "structure": {"cell": {"a": 4.303, "b": 8.834, "c": 16.218}, "sites": [["U", "4g", 0, 0.2444, 0], ["U", "4i", 0, 0, 0.2067], ["Ir", "8l", 0, 0.2486, 0.3555], ["Ge", "4i", 0, 0, 0.4249], ["Ge", "4j", 0.5, 0, 0.0751], ["Ge", "8l", 0, 0.3436, 0.2003]], "relaxed_in": "r²SCAN", "starting_structure": "a calculated one from the Materials Project"}, "ground_state": {"method": "r²SCAN", "program": "our DFT code", "energy_above_hull_meV_per_atom": 0, "magnetic_order": "antiferromagnetic"}, "notes_on_the_results": {"notes": ["Within 1.5 eV of the Fermi level the density of states, per eV and atom and averaged over about 0.1 eV, is highest (2.08) at +1.10 eV. Within 1.5 eV of the Fermi level it is lowest (0.43) at +0.35 eV.", "The remaining notes are on the crystal's structure and ground state.", "The ground state's moments on uranium are the spins alone, without the orbital moments that spin–orbit coupling brings. The real moments on uranium, and their order, may be quite different, and in many such metals they vanish.", "In its magnetic order, a distortion strains the crystal by up to 0.7% and shifts atoms by up to 0.05 Å, which is averaged out in the structure that is given."]}, "run_times": {"this_property": ["Our DFT code, r²SCAN single point with density of states (32 atoms, 5×5×5 k-mesh, 576-point k-mesh for the density of states, spin-polarised): 36 min on 16 vCPUs (AMD EPYC)."]}}